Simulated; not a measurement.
{"step": "Si–H → bare Si + H in a nearby bond, in a cell of charge +1", "site": "a dangling bond on Si, backed by two Si and one O", "place": "1.2 Å into the Si from interface 1, Si(001) under SiO₂", "stack": "SiO₂ on Si(001)", "series": ["H that leaves one passivated site, to end in a nearby bond (at H133, a dangling bond on Si, backed by two Si and one O) in a stack of SiO₂ on Si(001), by the charge", "the step X–H → bare X + H in a nearby bond, in a cell of charge +1 (X is the site's own atom), at the dangling bonds in a stack of SiO₂ on Si(001)"], "model": "The clean cell has 258 atoms and is 12.2 × 12.2 Å in the plane. It repeats 18 Å of Si and 12 Å of amorphous SiO₂, with no vacuum. In the plane the Si has r²SCAN's lattice constant (a = 5.444 Å). The film is one small, fully bonded network of about 2.3 g/cm³, which stands in for the glass. The channel's atoms with one, two and three bonds to O number 2, 6 and 2 at interface 1, and 4, 5 and 2 at interface 2. The cell is one of 48 networks that were annealed by switching bonds under a model of springs, with six H atoms on chosen sorts of site. The learned potential PET-MAD relaxed the lowest, and r²SCAN chose among eight for a low energy, a clean gap, a small field in the channel and a usual density. The cell was aged until 47 anneals and pushes with PET-MAD proposed nothing that r²SCAN put 0.01 eV lower. r²SCAN then relaxed its atoms and its period. A real interface has many local structures, and this is only one.", "method": "Plane-wave PAW DFT in our DFT code, with waves that fade out about a cutoff of 510 eV and end at 561, the one k-point (¼, ¼, ¼) and 0.01 eV of Gaussian smearing. A model of springs sketched routes for this step, with its possible partners and the sides from which they meet. A learned potential followed those, and proposed 4 routes. The meta-GGA r²SCAN took a single point at each one's top, and relaxed the ends of each, with all atoms free in a fixed lattice. It ran a climbing-image nudged elastic band of five inner images on 3 of them, and the one with about the lowest top is given, with a preference for the named bonds and for low ends. The screened hybrid HSE06 then relaxed that route's ends and band again. The values in the double range-separated hybrid HISS are single points on HSE06's structures. A charge's periodic images are removed by this study's own solution of Komsa and Pasquarello's model for layered dielectrics. A band edge is the bulk's in the same functional, lined up by the potential in its layer. Every functional's start, top and end were solved with a search for lower electronic states. This is one step at one site of one model, and another mechanism can be lower. The energies have no vibrations, tunnelling or temperature.", "known_errors": "Against 10 measured activation energies of H₂'s reaction with dangling bonds and of the H's loss, with zero-point terms, HSE06 was 0.35 eV off on average (16% of their size). That missed our marks, but beat predicting no change between like cases. The others' mean misses were: HISS 0.36 eV (17%), r²SCAN 0.39 eV (18%). At the Si and Ge of a channel, its barriers counted from H₂ in the gas were on average 0.33 eV too low (21%), and its energies to free an H atom 0.48 eV too high (18%). Some of the measured barriers count from H₂ dissolved in the oxide, which could move that first error by 0.1 eV (6%) either way. Those are all in Si, SiGe, SiC or SiO₂, and no other material's, passivant's or step's energy was checked. This stack's HSE06 barrier for holes from Si into amorphous SiO₂, as a mean over its interfaces, is 0.74 eV (17%) under the median of 4 laboratories' measurements. This stack's HSE06 barrier for electrons from the valence edge of Si into amorphous SiO₂, as a mean over its interfaces, is 0.49 eV (12%) under the median of 2 laboratories' measurements. In 162 cases drawn at random, a wider search from another seed found a top over 0.1 eV lower in r²SCAN for 11, by up to 1.05 eV (65% of its barrier). In 124 cases, VASP's r²SCAN barrier on the same structures differed by 0.01 eV on average (0.9%).", "notes": ["In HSE06, HISS and r²SCAN the start has a hole in the stack's own bands, or on atoms further from the site. Its energy then may depend on this thin cell, so no barrier or reaction energy uses it."], "conventions": "The reaction energy is the end's less the start's. Each is this route's own local minimum, with the reactants or the products side by side, and their lowest form can lie well under it. Atoms keep their numbers in the clean stack, but for added ones and the site's own H, which follow those, and z runs across the layers. Each near atom is given in one periodic image, so a bond may cross the cell's edge. An IAO charge is an atom's charge in our DFT code's intrinsic atomic orbitals. This thin cell's gap is wider than the bulk's, so it can hold a carrier on atoms that it would leave in a thick layer.", "bonds_in_HSE06": {"broken": ["Si117–Si127", "Si128–H259"], "formed": ["Si117–H259", "Si127–H259"]}, "reverse_barrier_eV": {"HSE06": 0.47, "HISS": 0.59, "r²SCAN": 0.44}, "eV over the neutral passivated site alone and a hole at the valence edge of Si": {"top": {"HSE06": 2.53, "HISS": 2.54, "r²SCAN": 2.64}, "end": {"HSE06": 2.06, "HISS": 1.95, "r²SCAN": 2.2}}, "paths": {"HSE06": {"distance_along_it_angstrom": [0.0, 1.05, 2.13, 3.15, 4.14, 5.43, 6.56], "uncorrected_energy_eV": [0.0, 0.01, 0.69, 1.67, 2.24, 1.79, 1.77], "lengths_angstrom": {"Si117–Si127": [2.35, 2.35, 2.38, 2.35, 2.56, 3.13, 3.09], "Si117–H259": [3.22, 3.22, 2.53, 1.69, 1.56, 1.58, 1.59], "Si127–H259": [4.02, 4.02, 3.1, 2.77, 1.94, 1.6, 1.61], "Si128–H259": [1.49, 1.49, 1.48, 1.6, 2.08, 3.07, 3.23]}}, "r²SCAN": {"distance_along_it_angstrom": [0.0, 0.76, 1.71, 2.16, 3.05, 3.89, 4.73], "uncorrected_energy_eV": [0.0, 0.25, 1.78, 1.81, 2.34, 1.99, 1.9], "lengths_angstrom": {"Si117–Si127": [2.36, 2.37, 2.37, 2.35, 2.57, 3.07, 3.11], "Si117–H259": [3.23, 2.84, 1.96, 1.67, 1.56, 1.59, 1.59], "Si127–H259": [4.01, 3.38, 2.79, 2.69, 1.92, 1.61, 1.61], "Si128–H259": [1.49, 1.48, 1.52, 1.61, 2.11, 2.79, 3.23]}}}, "hydrogen's_vibrations_in_r²SCAN": {"moving_atoms_with_all_others_held": ["H259"], "harmonic_modes_per_cm": {"start": [644, 731, 2153], "top": ["530i", 583, 1777], "end": [578, 642, 2007]}, "zero_point_energy_to_add_eV": {"barrier": {"H": -0.072, "D": -0.051}, "reverse_barrier": {"H": -0.054, "D": -0.038}, "reaction_energy": {"H": -0.019, "D": -0.013}}}, "rates": {"about": "Estimates as (kT/h) exp(−barrier/kT), with any zero-point term above, and with no entropy or tunnelling. They are for atoms that already lie as at that end, so the supply of a reactant isn't in them. A barrier under 0.15 eV has none, nor has a path with no top between its ends, or an end that is held or that lies over a dip. The isotope ratio is from the harmonic partition functions of the modes above. An error of 0.1 eV is a factor of 18 at 125 °C, and of 6 at 400 °C.", "reverse at 125 °C": {"log10_per_second": {"HSE06": 7.7, "HISS": 6.1, "r²SCAN": 8.0}, "spread_in_decades": 1.9, "rate_over_that_with_D_for_every_moving_H": 1.8}, "reverse at 400 °C": {"log10_per_second": {"HSE06": 10.0, "HISS": 9.1, "r²SCAN": 10.3}, "spread_in_decades": 1.2, "rate_over_that_with_D_for_every_moving_H": 1.6}}, "electrons_in_HSE06": {"gap of Si, eV": 1.13, "start": {"iao_charges": {"H259": -0.1, "Si128": 0.7, "Si117": -0.11, "Si127": 0.61}, "hirshfeld_spins": {"Si13": 0.02, "Si34": 0.02, "Si1": 0.01, "Si12": 0.01}}, "top": {"iao_charges": {"H259": 0.04, "Si128": 0.59, "Si117": 0.01, "Si127": 0.67}, "hirshfeld_spins": {"Si128": 0.56, "Si117": 0.09}, "localised orbitals over the valence edge of Si": [{"eV": 0.86, "spin": "down", "filling": 0.0, "largest_shares": {"Si128": 0.34, "Si117": 0.1, "H259": 0.07, "Si112": 0.05}}]}, "end": {"iao_charges": {"H259": -0.14, "Si128": 0.57, "Si117": 0.15, "Si127": 0.81}, "hirshfeld_spins": {"Si128": 0.57, "Si117": 0.09}, "localised orbitals over the valence edge of Si": [{"eV": 0.79, "spin": "down", "filling": 0.0, "largest_shares": {"Si128": 0.35, "Si117": 0.13, "Si112": 0.06}}]}}, "ends_in_HSE06": {"start": [{"atom": "H259", "bonds_angstrom": {"Si128": 1.485}}, {"atom": "Si128", "bonds_angstrom": {"H259": 1.485, "O181": 1.635, "Si112": 2.33, "Si117": 2.335}, "bond_angles_degrees": [103.8, 105.2, 109.4, 111.6, 112.8, 113.3]}, {"atom": "Si117", "bonds_angstrom": {"Si108": 2.313, "Si128": 2.335, "Si127": 2.354, "Si107": 2.364}, "bond_angles_degrees": [99.5, 102.5, 111.5, 111.6, 113.0, 119.0]}, {"atom": "Si127", "bonds_angstrom": {"O239": 1.648, "Si117": 2.354, "Si116": 2.366, "Si124": 2.469}, "bond_angles_degrees": [103.8, 106.6, 107.6, 108.0, 113.7, 116.8]}], "end": [{"atom": "H259", "bonds_angstrom": {"Si117": 1.585, "Si127": 1.61}, "bond_angles_degrees": [150.4]}, {"atom": "Si128", "bonds_angstrom": {"O181": 1.627, "Si117": 2.312, "Si112": 2.325}, "bond_angles_degrees": [103.2, 105.1, 106.4]}, {"atom": "Si117", "bonds_angstrom": {"H259": 1.585, "Si108": 2.299, "Si128": 2.312, "Si107": 2.344}, "bond_angles_degrees": [97.3, 98.8, 108.5, 110.5, 117.4, 121.3]}, {"atom": "Si127", "bonds_angstrom": {"H259": 1.61, "O239": 1.623, "Si116": 2.349, "Si124": 2.437}, "bond_angles_degrees": [88.8, 95.3, 111.3, 112.2, 119.7, 122.0]}]}, "near_atoms_in_HSE06_angstrom": {"start": {"H259": [1.75, 1.07, 1.1], "Si117": [0.09, -0.17, -1.37], "Si127": [-1.85, -0.3, -0.03], "Si128": [2.0, 0.2, -0.08], "O239": [-1.4, -1.08, 1.36], "O181": [2.46, -1.28, 0.43], "Si108": [-0.46, 1.69, -2.63], "Si124": [-2.75, 1.98, 0.21], "Si172": [-1.25, -2.55, 2.01], "Si107": [0.71, -2.03, -2.69], "Si118": [-1.14, 3.33, -1.04], "O195": [-0.43, -3.6, 1.09], "Si116": [-3.51, -1.45, -1.27], "Si130": [2.97, -2.78, 0.08], "Si112": [3.79, 0.92, -1.38], "O199": [0.43, -0.09, 4.34], "O216": [0.93, 4.05, 1.63], "Si129": [0.6, 4.5, 0.09], "Si97": [-2.28, 0.99, -3.97], "O231": [-2.74, -3.16, 2.15], "Si99": [1.4, 2.24, -3.97], "Si103": [-4.14, 0.32, -2.67], "Si100": [2.55, -1.46, -4.04], "O176": [-3.98, 0.77, 3.02], "O213": [2.3, 1.81, 4.35], "Si113": [-4.69, 2.04, -1.17], "Si101": [4.39, -0.91, -2.71], "O256": [5.16, 1.7, 1.4], "Si122": [-5.45, -1.89, 0.02]}, "top, those over 0.1 Å from the start": {"H259": [0.0, 0.0, 0.0], "Si117": [0.11, -0.19, -1.54], "O181": [2.41, -1.29, 0.34], "Si107": [0.74, -2.14, -2.72]}, "end, those over 0.1 Å from the start": {"H259": [-0.97, -0.58, -0.88], "Si117": [0.36, -0.11, -1.61], "Si127": [-2.18, -0.29, 0.15], "Si107": [0.77, -2.1, -2.78], "Si116": [-3.61, -1.49, -1.27]}}, "other_routes_in_r²SCAN": ["Its top lies 0.00 eV over the given one's.", "Its top lies 0.03 eV over the given one's."], "run_times": ["r²SCAN relaxation in our DFT code (258 atoms): 66 s on 16 vCPUs (AMD EPYC).", "r²SCAN single point with a search for lower states in our DFT code, 4 runs (258 atoms): 119 to 177 s each on 16 vCPUs (AMD EPYC).", "sketches of the reaction's routes from a model of springs: 3 s on 2 vCPUs (AMD EPYC).", "searches for saddles and their ends with a learned potential, and not DFT (258 atoms): 32 s on one shared H100.", "r²SCAN single point in our DFT code, 4 runs (258 atoms): 62 to 82 s each on 16 vCPUs (AMD EPYC).", "r²SCAN relaxation of a reaction's end in our DFT code, 8 runs (258 atoms): 105 to 182 s each on 16 vCPUs (AMD EPYC).", "r²SCAN elastic band in our DFT code, 3 runs (258 atoms): 816 to 1,154 s each on 32 vCPUs (AMD EPYC).", "HSE06 relaxation in our DFT code (258 atoms): 20 s on one H100.", "HSE06 single point with a search for lower states in our DFT code, 3 runs (258 atoms): 34 to 38 s each on one H200.", "HSE06 relaxation of a reaction's end in our DFT code, 2 runs (258 atoms): 399 to 479 s each on 16 vCPUs (AMD EPYC).", "HSE06 elastic band in our DFT code (258 atoms): 5,880 s on 32 vCPUs (AMD EPYC).", "HSE06 single point with a search for lower states in our DFT code (258 atoms): 37 s on one H100.", "HISS single point with a search for lower states in our DFT code, 2 runs (258 atoms): 55 to 63 s each on one H100.", "HISS single point with a search for lower states in our DFT code, 2 runs (258 atoms): 48 to 60 s each on one H200.", "r²SCAN displacements of hydrogen in our DFT code, 3 runs (258 atoms): 240 to 265 s each on 16 vCPUs (AMD EPYC)."]}